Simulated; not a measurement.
{"formula": "CsPbF3", "space_group": "Pm-3m", "property": "large polarons", "method": {"name": "r²SCAN, by Fröhlich's model and Feynman's solution of it, from the band masses, the Born charges and the vibrations at Γ", "program": "dft", "known_error": "In our tests on six simple semiconductors and halides, the electrons' coupling lay within 20% of the value that follows from measurements in five (listed by Devreese, arXiv:cond-mat/0004497) and was half of it in CuCl (whose measured phonon we took from memory), and holes, edges of d or f bands and compounds of Pb, Bi or Po weren't tested."}, "notes": ["Spin–orbit coupling is left out. Where an edge is made of the levels of Pb, other than s levels, it can change that carrier's mass severalfold, and the other values change with the mass.", "Masses are in electron masses, at the polar phonons' energy from each band edge, and α is the Fröhlich coupling. The model leaves out short-range forces, which can trap a carrier whatever its α.", "The remaining notes are on the crystal's structure and ground state.", "A real form can lie above another if it is made at high pressure or temperature. DFT can also misrank two forms, as r²SCAN puts rutile above anatase, and hcp Co above bcc.", "Without spin–orbit coupling, the gap in r²SCAN of a halide of Tl or Pb is typically about 10% too narrow.", "With spin–orbit coupling a gap in r²SCAN is usually too narrow, so it needn't be nearer the real one than the gap without."], "caution": "Some of these results are doubtful; see the notes after them.", "structure": {"cell": {"a": 4.832}, "sites": [["Cs", "1a", 0, 0, 0], ["Pb", "1b", 0.5, 0.5, 0.5], ["F", "3c", 0, 0.5, 0.5]], "relaxed_in": "r²SCAN", "starting_structure": "a measured one from the Crystallography Open Database"}, "values": {"electron_frohlich_coupling": null, "electron_polaron_binding_meV": null, "electron_polaron_mass_m_e": null, "hole_frohlich_coupling": null, "hole_polaron_binding_meV": null, "hole_polaron_mass_m_e": null, "mean_longitudinal_polar_phonon_meV": null}, "ground_state": {"method": "r²SCAN", "program": "dft", "energy_above_hull_meV_per_atom": 13, "magnetic_order": "none"}, "notes_on_the_results": {"notes": ["A vibration at Γ is imaginary, at 67i cm⁻¹, so the crystal would distort. That vibration's kinetic energy is 94% F.", "ε∞ is 2.84. What follows is for the undistorted crystal, and leaves out any vibration that stays imaginary with the long wave's own field. By the others, 1/ε∞ − 1/ε₀, as a mean over directions, is 0.302. The longitudinal polar modes that screen most lie at about 43 meV. Of all this, only ε∞ counts as a value.", "Electrons, at R: the conductivity mass is 0.54, and α uses ⟨√m⟩² = 0.50, over 3 bands. Summed over the polar modes, α is 4.16, and with a mean phonon of 38 meV the length √(ħ/2mω) is 14.1 Å. The polaron is bound by 168 meV, and its mass is 1.5. The bands' mixing, which is left out, would make the polaron heavier. By direction and band, the masses run from about 0.24 to 0.78 or more, so one mass stands for them only roughly. None of these numbers for the electrons counts as a value, since the crystal would distort.", "Holes, at R: the conductivity mass is 0.36, and α uses ⟨√m⟩² = 0.36. Summed over the polar modes, α is 3.53, and with a mean phonon of 38 meV the length √(ħ/2mω) is 16.6 Å. The polaron is bound by 141 meV, and its mass is 0.79. None of these numbers for the holes counts as a value, since the crystal would distort.", "The remaining notes are on the crystal's structure and ground state.", "The crystal lies 13 meV per atom above another structure of this formula, one built by analogy with a form of CsSnF₃, in space group Pnma."]}, "run_times": {"this_property": ["r²SCAN DFPT Γ-point phonons, permittivity and Born charges with their ground state (5 atoms, 5×5×5 k-mesh, further k-points of its own for the field's response): 38 s on 4 vCPUs (Intel Xeon).", "r²SCAN single point with band energies (5 atoms, 5×5×5 k-mesh, bands at 49 k-points): 7 s on 4 vCPUs (Intel Xeon).", "Together these used 3.0 vCPU-minutes."]}}